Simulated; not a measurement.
{"formula": "MnPd6Ga3", "space_group": "P2_1/m", "property": "orbital make-up of the electronic states", "method": {"name": "r²SCAN, with Löwdin's projections of the states", "program": "our DFT code", "known_error": "In our tests on 61 crystals, our DFT code and VASP agreed within 0.05 eV on a centre and 1 point on a share nine times in ten, but another choice of orbitals often changes a share by 10 to 60% of itself, and typically moves a centre by 0.1 eV, or by 0.3 for an early metal's d and 0.7 for a metal's p."}, "notes": ["Our DFT code projects the states on free atoms' orbitals, made orthogonal by Löwdin's method, and our own script averages over energy, so counts and shares are approximate.", "A shell's centre is the mean energy of the middle 80% of its filled states, over all its element's atoms, and its marks are the means around their 10% and 90% points. Its count includes its share of the bonds, so a formally empty shell has one too.", "Energies are from the Fermi level, and states are counted down to −12 eV, or −17 for Ga 4s and Ga 4p. A shell may have gaps between its marks, so its centre is a mean and needn't be a level. Weight in a distant band can pull a mark far out, and the centre too.", "Densities of states are of both spins, and are converged to about 5%, except beside narrow peaks and in dips. Those at the Fermi level are averaged over about 0.1 eV, so beside a steep edge they take in its tail.", "The rest of the states lies in shells that aren't named, such as most elements' outer s, or in no orbital, as between the atoms. Most metals' empty p shells aren't projected on, so their neighbours' counts and shares take in part of that weight.", "The remaining notes are on the crystal's structure and ground state.", "r²SCAN can give a metal moments that are too large, or that the real one lacks, and can choose the wrong order."], "values": {"filled_shells": {"Mn 3d": {"electrons_per_atom": 5.4, "centre_eV": -3.48, "lower_mark_eV": -5.0, "upper_mark_eV": -1.7}, "Pd 4d": {"electrons_per_atom": 9.3, "centre_eV": -3.42, "lower_mark_eV": -5.3, "upper_mark_eV": -1.6}, "Ga 4s": {"electrons_per_atom": 1.1, "centre_eV": -7.34, "lower_mark_eV": -9.8, "upper_mark_eV": -1.9}, "Ga 4p": {"electrons_per_atom": 2.1, "centre_eV": -4.23, "lower_mark_eV": -7.9, "upper_mark_eV": -0.8}}, "states_at_the_fermi_level_per_eV_per_atom": 0.32, "mean_states_per_eV_per_atom_in_ranges_from_the_fermi_level": {"−1.5 to 0 eV": 0.45, "−0.3 to 0 eV": 0.3, "0 to 0.3 eV": 0.34, "0 to 1.5 eV": 0.37}, "shares_at_the_fermi_level_percent": {"Pd 4d": 43, "Ga 4p": 30, "Mn 3d": 6, "Ga 4s": 5, "the rest": 16}, "states_at_the_fermi_level_per_eV_per_atom_of_its_element": {"Mn 3d": 0.18, "Pd 4d": 0.23, "Ga 4s": 0.057, "Ga 4p": 0.32}}, "structure": {"cell": {"a": 8.282, "b": 4.003, "c": 8.949, "beta": 97.37}, "sites": [["Mn", "2e", 0.0501, 0.25, 0.3987], ["Pd", "2e", 0.1737, 0.25, 0.709], ["Pd", "2e", 0.37, 0.25, 0.314], ["Pd", "2e", 0.5607, 0.25, 0.9055], ["Pd", "2e", 0.7303, 0.25, 0.4829], ["Pd", "2e", 0.8615, 0.25, 0.782], ["Pd", "2e", 0.9201, 0.25, 0.0948], ["Ga", "2e", 0.2229, 0.25, 0.0406], ["Ga", "2e", 0.4537, 0.25, 0.6079], ["Ga", "2e", 0.6426, 0.25, 0.1896]], "relaxed_in": "r²SCAN", "starting_structure": "a calculated one from the Alexandria database"}, "ground_state": {"method": "r²SCAN", "program": "our DFT code", "energy_above_hull_meV_per_atom": 54, "magnetic_order": "antiferromagnetic"}, "notes_on_the_results": {"notes": ["Within 1.5 eV of the Fermi level the density of states, per eV and atom and averaged over about 0.1 eV, is highest (0.91) at −1.45 eV. Within 1.5 eV of the Fermi level it is lowest (0.29) at −0.20 eV."]}, "run_times": {"this_property": ["Our DFT code, r²SCAN single point with density of states (40 atoms, 108 k-points, 512-point k-mesh for the density of states, spin-polarised): 27 min on 16 vCPUs (Intel Xeon)."]}}